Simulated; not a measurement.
{"material": "amorphous Fe₆₁Co₂₇B₁₂", "nominal_atomic_percent": {"B": 12.0, "Co": 27.0, "Fe": 61.0}, "how_its_cells_were_made": "The learned potential PET-OMat-S 1.0 cooled 4 melts of about 100 atoms (starting temperature 2600 to 2900 K) at 72 to 79 K/ps, with its pressure corrected to DFT's, to 45% of their starting temperature, and then to 300 K in a few ps. VASP, in r²SCAN at one k-point, with collinear spin from a ferromagnetic start, then relaxed each glass's atoms and volume at 0 K. So fast a quench leaves more disorder than a real glass has, and the composition may really crystallise or unmix.", "cell": "Number 3 of 4. One cell's values scatter about the glass's.", "atoms_in_the_cell": {"B": 12, "Co": 26, "Fe": 60}, "structure": {"method": "A learned potential's quench, relaxed in r²SCAN by VASP.", "cubic_cell_side_angstrom": 10.249, "positions_angstrom": {"B": [[1.78, 5.01, 5.8], [8.58, 5.79, 6.38], [6.8, 9.66, 3.77], [8.59, 9.79, 0.04], [5.53, 3.54, 5.04], [0.78, 3.66, 2.07], [7.75, 5.61, 4.8], [4.13, 10.22, 1.67], [7.79, 3.01, 2.46], [0.65, 4.62, 0.58], [9.56, 2.95, 5.67], [5.82, 1.93, 8.99]], "Co": [[6.54, 4.01, 9.01], [6.72, 8.43, 7.86], [0.12, 1.78, 7.29], [2.71, 5.96, 7.35], [0.34, 9.3, 1.42], [4.56, 9.1, 8.49], [5.88, 3.06, 3.12], [4.45, 4.82, 8.41], [1.27, 7.22, 8.54], [1.6, 5.13, 3.7], [3.64, 0.46, 3.57], [6.66, 0.09, 9.79], [6.2, 6.87, 1.62], [6.43, 5.0, 6.4], [9.17, 3.42, 0.95], [1.96, 5.02, 9.4], [3.35, 6.49, 5.0], [7.35, 9.21, 1.75], [5.74, 6.49, 9.42], [1.32, 10.13, 3.43], [4.39, 0.81, 10.07], [9.83, 4.9, 5.1], [4.08, 0.08, 6.28], [6.3, 2.59, 0.64], [1.53, 2.72, 0.45], [8.63, 9.98, 8.12]], "Fe": [[7.63, 7.92, 9.9], [9.3, 7.7, 7.33], [1.29, 6.87, 0.9], [2.77, 8.69, 1.94], [8.01, 1.98, 8.91], [3.81, 3.1, 9.81], [9.73, 5.97, 9.72], [7.61, 3.41, 4.78], [2.2, 3.45, 7.64], [5.04, 8.67, 3.0], [7.93, 9.43, 5.6], [7.15, 7.59, 3.66], [2.17, 1.11, 8.72], [1.38, 3.1, 5.43], [2.67, 4.6, 1.47], [3.68, 6.58, 2.54], [10.01, 5.46, 2.26], [0.23, 5.26, 7.4], [5.05, 8.71, 0.54], [5.91, 0.74, 2.21], [0.74, 9.6, 7.71], [9.25, 7.14, 4.6], [4.01, 2.3, 1.9], [1.95, 0.73, 5.82], [6.13, 2.78, 6.95], [6.23, 0.4, 7.44], [9.13, 9.35, 3.35], [7.78, 6.0, 8.27], [3.8, 4.2, 3.64], [7.71, 5.11, 2.83], [0.98, 7.57, 3.29], [0.26, 9.16, 5.42], [0.04, 1.43, 2.14], [2.25, 0.67, 1.14], [8.92, 7.37, 1.71], [8.48, 3.79, 7.26], [8.21, 1.24, 1.13], [4.9, 6.88, 7.14], [4.01, 4.42, 6.14], [10.02, 1.17, 4.68], [5.43, 8.72, 5.37], [4.1, 1.92, 7.68], [2.81, 8.47, 7.11], [5.97, 1.05, 4.98], [8.18, 1.47, 6.36], [5.16, 4.71, 1.31], [3.81, 2.25, 5.08], [2.27, 9.07, 9.75], [5.59, 5.76, 4.19], [3.54, 6.76, 10.07], [1.12, 7.02, 5.85], [2.83, 8.71, 4.59], [9.99, 8.45, 9.67], [10.21, 3.37, 9.02], [7.63, 5.29, 0.43], [7.91, 1.19, 3.54], [0.03, 0.85, 9.84], [9.67, 3.27, 3.51], [7.14, 7.17, 6.03], [1.99, 2.4, 3.22]]}}, "density": {"method": "The volume that VASP's r²SCAN gave after the learned potential's quench.", "known_error": "Against 31 measured amorphous metals it was 3% high on average, and its root-mean-square error in a change was 9%.", "g_per_cm3": 7.73}}